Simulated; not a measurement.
{"formula": "AgInTeS", "space_group": "Cc", "property": "point defect", "of": {"defect": "In on Ag's site"}, "method": {"name": "r²SCAN+rVV10 supercell at one k-point, searched from several starting structures in PBEsol, corrected for its size, and set against HSE06's band edges", "program": "VASP 6.6.1, with our DFT code for the band edges and the permittivity, and pydefect 0.10.1 for the correction"}, "notes": ["Charges from +2 to 0 were calculated, in a supercell of 48 atoms whose images lie 11.4 Å apart. There, at one mean-value k-point, away from Γ, VASP relaxed twelve defect structures with PBEsol, and then, with r²SCAN+rVV10, the best at each charge that the defect held. A relaxation stops, often at its first step in the second functional, once it is predicted to gain under 4 meV more in the first or 8 meV in the second, and that gain is counted. One that runs out of steps may have up to 50 meV left. The size correction (after Kumagai and Oba) uses a static permittivity of 10.8 to 12.1 by axis.", "Only the nearest neighbours are listed, so longer bonds may be left out.", "The remaining notes are on the crystal's structure and ground state.", "r²SCAN+rVV10 puts Cu's and Ag's filled d levels too high, so such a compound's gap is typically 0.6 to 1.1 eV too narrow, and can close."], "caution": "Some of these results are doubtful; see the notes after them.", "structure": {"cell": {"a": 8.691, "b": 8.729, "c": 7.32, "beta": 124.99}, "sites": [["Ag", "4a", 0, 0.1568, 0], ["In", "4a", 0.0345, 0.3861, 0.5001], ["Te", "4a", 0.1433, 0.1172, 0.7469], ["S", "4a", 0.1464, 0.3856, 0.2531]], "relaxed_in": "r²SCAN+rVV10", "starting_structure": "a calculated one from the Open Quantum Materials Database"}, "values": {"host_band_gap_eV": 1.15, "stable_charges": [2, 0], "further_charges_may_be_stable": true, "transition_levels": [{"charges": "+2/0", "above_valence_band_eV": 0.93, "below_conduction_band_eV": 0.22}], "formation_energy_with_fermi_level_at_valence_band_top_eV": {"+2": -0.5, "0": 1.37}, "formation_energy_with_fermi_level_in_mid_gap_eV": 0.65, "growth_for_these_energies": {"favours_the_defect": "most", "chemical_potentials_from_elements_at_0_K_eV": {"In": -0.81, "Ag": 0.0}, "in_equilibrium_with": ["the phases into which the crystal would decompose, in its place", "elemental Ag", "solid Ag₂Te from the Materials Project", "solid AgInTe₂ from the Materials Project"]}, "opposite_growth": {"chemical_potentials_from_elements_at_0_K_eV": {"In": -1.18, "Ag": -0.12}, "in_equilibrium_with": ["the phases into which the crystal would decompose, in its place", "elemental Te", "solid Ag₂Te from the Materials Project", "solid AgInTe₂ from the Materials Project"], "adds_to_formation_energy_eV": 0.24}}, "ground_state": {"method": "r²SCAN+rVV10", "program": "our DFT code", "energy_above_hull_meV_per_atom": 34, "magnetic_order": "none"}, "repeats": [{"of": "the study of a defect", "report": ["With r²SCAN+rVV10, our DFT code recomputed the charge states that are stable or nearly so, on VASP's structures, with its own PAW files and elemental energies. The conditions of growth, the permittivity and HSE06's shift of the band edges weren't recomputed. Our DFT code's orbitals weren't examined, so VASP's runs decide which states count, and which of them move with a band edge. VASP's values are in brackets. Counting from the valence-band top, it has (+2/0) at 0.95 eV (0.93 eV). The defect's formation energy in mid-gap is 0.61 eV (0.65 eV), and its emission peaks at 0.47 eV (0.47 eV). The band is 0.40 eV wide (0.40 eV) at 300 K, but that keeps the phonons' energy from VASP's forces. The light is that of the transition that was picked from VASP's levels, and its relaxation is 0.52 eV (0.52 eV).", "VASP finds no acceptor level, and the states that our DFT code repeated give none.", "The light's figures are only for information in both codes.", "The repeat doesn't remove any doubt that the notes give."], "run_times": {"this_calculation": ["Our DFT code, r²SCAN+rVV10 single point, 5 runs (48 atoms, 1 k-point): from 24 s to 63 s (spin-polarised, charged cell) on 4 vCPUs (Intel Xeon), summing to 3.0 min.", "pydefect, finite-size charge corrections, 3 runs: 2 s each on 4 vCPUs (AMD EPYC), summing to 6 s.", "Our DFT code, r²SCAN+rVV10 single point with band energies, 3 runs (8 atoms, 80 k-points): from 16 s (bands at 4 k-points) to 20 s (bands at 26 k-points) on 4 vCPUs (Intel Xeon), summing to 56 s.", "Together these used 16 vCPU-minutes."]}}], "notes_on_the_results": {"notes": ["Aligned by the mean electrostatic potential, HSE06's valence-band top lies 0.32 eV below r²SCAN+rVV10's, and its conduction-band bottom 0.19 eV above r²SCAN+rVV10's, whose gap is 0.64 eV with the supercell's settings. These values leave out spin–orbit coupling, which narrows the ground state's gap by 0.05 eV. Unless it is said below, a deep level stays put while those edges move, so its depth changes by that edge's shift.", "The level (+2/0) takes more than one electron at once, but there the charge +1 lies 0.05 eV higher with its electron self-trapped (and its self-interaction taken out), so near that a negative U isn't shown.", "At a charge of +2, it has 2 S at 2.52 Å and 2 Te at 2.81 Å, where Ag had 2 S at 2.52 to 2.55 Å and 2 Te at 2.78 to 2.82 Å. At a charge of 0, it has 2 S at 2.77 to 2.88 Å, 2 Te at 3.08 to 3.58 Å, 1 Ag at 3.16 Å and 1 In at 3.34 Å, where Ag had 2 S at 2.52 to 2.55 Å and 2 Te at 2.78 to 2.82 Å, and lies 1.1 Å off the site.", "These energies put the crystal 34 meV per atom above its competing phases of other formulas, so it is taken as level with them, which narrows the chemical potentials' range or fixes them.", "The following capture's numbers are only for information, and aren't settled, since one of its two states is never stable. At a charge of +1 the defect can capture a hole from the valence-band top, which frees 0.99 eV. The atoms then move, by 6.9 amu^½ Å in mass-weighted distance, and give 0.52 eV to phonons, so the emission peaks at 0.47 eV. Of that relaxation, 0.06 eV is the correction for the cell's size, mostly for the ions' polarisation beyond it. The motion and its forces are only those within the cell. By the forces that set off that motion, the phonons' mean energy is 21 meV, and so the Huang–Rhys factor is 25. That makes the band 0.25 eV wide at half its height in the cold, and 0.40 eV at 300 K. The two states' parabolas cross 0.11 eV up, which is the classical barrier to capture without light. Any error in HSE06's gap passes into these energies. This capture is at the level (+2/+1), 0.99 eV above the valence-band top and 0.16 eV below the conduction-band bottom. That isn't among the levels above, since the state at a charge of +1 misses being stable by 0.05 eV where it comes nearest. In that state the electron traps itself. 32% of its orbital is on one In, with 24% in all on two S and 17% in all on two Te nearby. The In's 2 bonds to S, of 2.52 Å, lengthen by 0.17 Å, and its 2 bonds to Te, of 2.81 Å, lengthen by 0.11 Å. The In moves 0.24 Å relative to those neighbours.", "No run was made at a negative charge, since the search stops where PBEsol shows no level of the defect's own for more electrons, so such a state isn't ruled out.", "With the Fermi level at the valence-band top, the formation energy is 0.49 eV at a charge of +1. By these runs that charge is never stable.", "With the Fermi level less than 0.25 eV above the valence-band top its energy is below zero, so it would form until it had pushed the Fermi level back."], "on_the_method": {"known_error": "This sort of defect wasn't checked systematically, but donors' levels deeper than 0.1 eV were 0.4 eV from measured ones on average, and anion vacancies' 0.6 eV; formation energies were 0.5 eV off for Schottky and Frenkel pairs, nearly all in halides, and a like calculation of neutral oxygen vacancies was 0.8 eV off."}}, "run_times": {"this_property": ["Our DFT code, r²SCAN single point, 2 runs (8 atoms): 7 s (45 k-points) and 15 s (180 k-points) on 4 vCPUs (AMD EPYC).", "Our DFT code, r²SCAN single point with band energies (8 atoms, 5×5×5 k-mesh, bands at 171 k-points): 21 s on 16 vCPUs (AMD EPYC).", "Our DFT code, r²SCAN single point with band energies (8 atoms, 5×5×5 k-mesh, bands at 5 k-points): 23 s on 4 vCPUs (AMD EPYC).", "Our DFT code, HSE06 single point with band energies (8 atoms, 75 k-points, bands at 1 k-point): 2.2 min on 16 vCPUs (AMD EPYC).", "Our DFT code, HSE06 single point (8 atoms, 75 k-points): 1.8 min on 16 vCPUs (AMD EPYC).", "Our DFT code, r²SCAN single point with band energies (8 atoms, 80 k-points, bands at 4 k-points): 12 s on 4 vCPUs (AMD EPYC).", "Our DFT code, r²SCAN DFPT Γ-point phonons, permittivity and Born charges with their ground state (8 atoms, 180 k-points, further k-points of its own for the field's response): 2.6 min on 16 vCPUs (AMD EPYC).", "pydefect, finite-size charge corrections, 15 runs: 2 to 3 s each on 4 vCPUs, summing to 31 s.", "Its runs, timed or not, include those on the perfect crystal, and any on an element, but not those behind its hull of competing phases."]}}